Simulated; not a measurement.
{"formula": "Sc2AsSe", "space_group": "P6_3/mmc", "property": "surface energy and work function", "of": {"face": "(1 0 -1 1)", "terminations": ["Sc, with As at 1.45 Å beneath it as cut", "Se, with Sc at 0.64 Å and As at 1.34 Å beneath it as cut"]}, "method": {"name": "r²SCAN on a slab", "program": "dft", "known_error": "In our r²SCAN tests, work functions were 0.2 eV too low on average and up to 0.7 (37 faces of 16 crystals), and five elements' mean surface energies within 21% of measurement; compounds' are untested."}, "notes": ["The surface stress is rough: in our test on one face of a metal, it went from 0.8 to 1.9 N/m with the mesh and the thickness.", "The cut isn't flat, but goes round some atoms.", "The cut breaks 9.8 Sc–Se (2.82 Å), 7.8 Sc–As (2.67 Å) and 2.0 Sc–Sc (3.47 Å) bonds per nm², for the two new faces together.", "The slab's two sides differ, so its energy and stress are their means, and any pair of numbers is in the order of the terminations.", "The slab is bare and stoichiometric. A learned potential (PET-OMat) chose its cut and starting positions, from which r²SCAN relaxed it, with its middle held. A reconstruction may have been missed, and no other thickness was tried."], "structure": {"cell": {"a": 3.843, "c": 12.899}, "sites": [["Sc", "4f", "1/3", "2/3", 0.6156], ["As", "2a", 0, 0, 0], ["Se", "2c", "1/3", "2/3", 0.25]], "relaxed_in": "r²SCAN", "starting_structure": "a calculated one from the Alexandria database", "slab": {"atoms": 32, "thickness_A": 12.9, "surface_cell": {"a": 3.84, "b": 13.46, "gamma": 81.8}}}, "values": {"mean_surface_energy_J_per_m2": 1.05, "work_function_eV": [2.83, 3.71], "mean_tensile_surface_stress_averaged_over_directions_N_per_m": 0.7, "outer_atoms_move_out_from_slab_middle_A": [{"Sc": -0.45}, {"Se": -0.14}]}, "ground_state": {"method": "r²SCAN", "program": "dft", "energy_above_hull_meV_per_atom": 0, "magnetic_order": "none"}, "run_times": {"this_property": ["The learned potential PET-OMat, first guess at the structure, which DFT may not use (8 atoms): 8 s on 4 vCPUs (AMD EPYC).", "The learned potential PET-OMat, screening and relaxations of candidate slabs, 3 runs (at most 112 atoms): from 29 s (1 face) to 2.8 min (13 faces) on 16 vCPUs (AMD EPYC), summing to 4.3 min.", "r²SCAN relaxation in a fixed cell (32 atoms, 30 k-points, cell with vacuum, 4 steps): 1.9 min on 4 vCPUs (Intel Xeon 6975P-C).", "r²SCAN single point, 3 runs: from 81 s (8 atoms, 1,500 k-points) to 2.5 min (32 atoms, 75 k-points, cell with vacuum) on 4 vCPUs (Intel Xeon), summing to 5.9 min.", "r²SCAN relaxation in a fixed cell (16 atoms, 60 k-points, cell with vacuum, 5 steps): 58 s on 4 vCPUs (AMD EPYC 9R45).", "r²SCAN relaxation in a fixed cell (32 atoms, 30 k-points, cell with vacuum, 4 steps): 83 s on 16 vCPUs (AMD EPYC).", "r²SCAN single point, 2 runs (cell with vacuum): 41 s (16 atoms, 135 k-points) and 3.3 min (32 atoms, 75 k-points) on 4 vCPUs (AMD EPYC 9R45).", "r²SCAN single point (16 atoms, 810 k-points): 28 s on 16 vCPUs (AMD EPYC).", "Together these used 2.5 vCPU-hours.", "These runs were for 3 cuts of its faces together."]}}